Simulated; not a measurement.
{"formula": "Ti5Ru", "space_group": "P4/mmm", "property": "relaxed structure and formation energy", "method": {"name": "r²SCAN", "program": "dft", "known_error": "On alloys and other crystals with few anions or none in our tests, it missed measured formation enthalpies by 0.05 eV per atom and volumes by 1.5% on average. Its competing phases and elements may have used any of our builds. Put on one zero, their energies agreed within 0.13 meV per atom in nine of ten, but about one magnetic run in fifty ended in another state."}, "notes": ["A learned potential took the relaxation's first steps, and DFT finished it. No distortion of lower symmetry was looked for, except any that an order of spins or orbitals brings, so the crystal may be unstable against one.", "The hull is built from a list of measured and predicted phases of these elements, in the same method. Most of those were relaxed by a learned potential and then loosely by DFT, which in a few left the potential's cell as it was.", "In our tests the cohesive energies of 22 transition metals missed by 0.4 eV per atom on average, and a compound carries its elements' errors in proportion.", "The states at the Fermi level are averaged over about 0.1 eV.", "A label such as Ti1 counts that element's sites, in the structure's order.", "The formation energy is relative to ω-Ti (lower in r²SCAN than its usual form) and hcp Ru.", "Our list of phases has no other structure of this formula, so none was compared.", "r²SCAN can give a metal moments that are too large, or that the real one lacks, and can choose the wrong order."], "structure": {"cell": {"a": 3.055, "c": 10.534}, "sites": [["Ti", "1a", 0, 0, 0], ["Ti", "2g", 0, 0, 0.356], ["Ti", "2h", 0.5, 0.5, 0.1818], ["Ru", "1d", 0.5, 0.5, 0.5]], "relaxed_in": "r²SCAN", "before_relaxation": {"source": "a calculated one from the Alexandria database", "space_group": "P4/mmm", "cell": {"a": 3.05, "c": 10.559}, "sites": [["Ti", "1a", 0, 0, 0], ["Ti", "2g", 0, 0, 0.3547], ["Ti", "2h", 0.5, 0.5, 0.1804], ["Ru", "1d", 0.5, 0.5, 0.5]]}}, "values": {"formation_energy_eV_per_atom": -0.233, "energy_above_hull_meV_per_atom": 56, "cohesive_energy_eV_per_atom": 5.19, "band_gap_eV": 0.0, "states_at_fermi_level_per_eV_per_atom": 1.03, "unenhanced_sommerfeld_coefficient_mJ_per_K2_per_mol_of_atoms": 2.42, "density_g_per_cm3": 5.75, "volume_Å3_per_atom": 16.39, "magnetic_order": "antiferromagnetic", "kind_of_order_is_decided_in_this_method": true, "net_moment_μB_per_formula_unit": 0.0, "dimensions_of_bonding": 3, "is_polar": false, "nearest_neighbours_Å": {"Ti–Ru": 2.64, "Ti–Ti": 2.83}, "neighbours": {"Ti1": "12 Ti (8 at 2.89 and 4 at 3.06 Å) [cuboctahedron]", "Ti2": "4 Ru at 2.64 Å and 9 Ti (4 at 2.83, 1 at 3.03 and 4 at 3.06 Å)", "Ti3": "12 Ti (4 at 2.83, 4 at 2.89 and 4 at 3.06 Å) and 1 Ru at 3.35 Å", "Ru": "10 Ti (8 at 2.64 and 2 at 3.35 Å) and 4 Ru at 3.06 Å"}, "lowest_mixture_of_other_formulas": [{"formula": "Ti4Ru", "space_group": "R-3m", "share_of_atoms": 0.833, "formation_energy_eV_per_atom": -0.348, "structure_is_by_analogy": true}, {"formula": "Ti", "share_of_atoms": 0.167}], "energy_above_that_mixture_meV_per_atom": 56}, "notes_on_the_results": {"notes": ["The relaxed crystal is itself among the listed phases, one from Alexandria."]}, "run_times": {"relaxation_and_ground_state": ["The learned potential PET-MAD, first guess at the structure, which DFT may not use (6 atoms): 13 s on 4 vCPUs (AMD EPYC).", "r²SCAN single point, 20 runs: from 4 s (6 atoms, 400 k-points, light settings) to 38 s (12 atoms, 432 k-points, spin-polarised) on 4 vCPUs, summing to 4.6 min.", "r²SCAN relaxation, 6 runs: from 18 s (6 atoms, 392 k-points, spin-polarised, 5 steps) to 82 s (12 atoms, 196 k-points, spin-polarised, 6 steps) on 4 vCPUs, summing to 4.0 min.", "r²SCAN relaxation (12 atoms, 432 k-points, spin-polarised, 4 steps): 19 s on 16 vCPUs (AMD EPYC).", "r²SCAN single point with band energies (12 atoms, 432 k-points, bands at 115 k-points, spin-polarised): 3 s on one H100 GPU.", "Together these used 41 vCPU-minutes and 3 s of an H100."]}}